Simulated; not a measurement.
{"material": "amorphous SiO₂/largely crystalline HfO₂ with an oxide layer of 50% Ag and 50% Ge", "family": "dipole layers between amorphous silica and largely crystalline hafnia", "design": {"dopant": "Ag", "codopant": "Ge", "share": 50}, "added_cations_1e14_per_cm2": {"Ag": 3.63, "Ge": 3.63}, "method": "Learned potentials made this structure. NEP89 quenched the two films, and PET-MAD relaxed them, and then, with every mass set to 25 u, melted the middle of the stack at 5000 K, held it at 3200 K for 4.5 ps, cooled it to 1400 K in 9 ps and then to 100 K, and relaxed it. r²SCAN at 500 eV (PAW, Γ point, dipole correction) then relaxed it for up to 12 steps, towards 0.12 eV/Å. Atoms tagged 0 stayed where the potentials put them, and those tagged 2 moved as one body. The undoped stacks' and crystalline oxides' values were calculated beforehand in the DFT code, with the same PAW files. A threshold shift is the vacuum step of a blank, which is the same stack with a layer of HfO₂, less this stack's.", "check_against_measurements": "This method missed its check: for six elements, differences between mean shifts were 0.32 V off, where 0.25 was allowed and predicting no change gives 0.44. That supports a large change's direction, and not its size. The other quantities are unchecked. No measured shift was compared for Ag. No measured shift was compared for Ge.", "limits": "There is no silicon channel, gate metal or fixed charge, and the layer was put at the interface by hand. The potentials have no explicit long-range electrostatics. PET-MAD's energies favour large dipoles more than r²SCAN's do, so it probably exaggerates differences between layers. The slab's free faces can set its gap. The melt's height is fixed by an assumed volume for each oxide, which the added thickness mostly repeats.", "note": "This is one small glass. Its step scatters from glass to glass by 0.6 to 1.2 V, depending on the layer, so only the mean of many is a prediction. A state's shares are as the DFT code divides it among the atoms, and another division would give other shares.", "zero_of_the_shifts": "The blank only adds HfO₂ to HfO₂, which should shift nothing, yet its vacuum step lies 0.26 ± 0.05 V from that of the stack with no layer, for an unknown cause. So the zero of these shifts is unsure by about that much, and those from the blank were mostly more negative than the measured ones.", "threshold_shift_of_all_cells_V": {"mean": -0.768, "standard_error": 0.079, "cells": 123, "mean_from_the_stack_with_no_layer": -0.512}, "r2SCAN": {"vacuum_step_hafnia_less_silica_eV": -1.221, "slab_gap_eV": 2.017, "highest_filled_state_shares": {"Si": 0.0, "O": 0.4, "Hf": 0.03, "Ag": 0.56, "Ge": 0.01}, "lowest_empty_state_shares": {"Si": 0.04, "O": 0.44, "Hf": 0.06, "Ag": 0.43, "Ge": 0.02}, "threshold_shift_V": -0.473, "largest_force_left_eV_per_angstrom": 0.066, "dopants": {"Ag": {"effective_coordination_number": 3.16, "oxygen_bond_angstrom": 2.316, "share_of_its_oxygens_on_Si": 0.36, "share_of_its_oxygens_on_Hf": 0.5}, "Ge": {"effective_coordination_number": 4.41, "oxygen_bond_angstrom": 1.786, "share_of_its_oxygens_on_Si": 0.56, "share_of_its_oxygens_on_Hf": 0.44}}, "Si_O_Si_bridges": 42, "oxygens_on_one_Si": 13, "O_O_bonds": 0}, "structure_from_the_learned_potentials": {"cell_angstrom": [10.5, 10.5, 29.0], "elements": "Si O O O O O Si O O O O O Si Si O Si O O O Si O O O Si O Si Si Si O O Si Si O Si Si Si O O O Si Si O Si O O Si O O O O O Si O Si O O O O Si O Si O Si O O O O O O O O O O O O O O O Hf Hf O O O O O Hf Hf Hf Hf O O O O O O O Hf O Hf Hf O Hf O Hf Hf O O O O O Hf O O O O O O Hf O O O Hf O O Hf Hf O Hf O O Hf O Hf Hf O Hf O O O O O O Hf Hf Ag Ag Ag Ge O O Ge O Ge O O O Ag Ge O O O O", "tags": "110111110011111110000100100001110110001000001000001010101010001011100111111222121221212111212211212222212221112112122112121111122212212211122211111111111111111111", "positions_angstrom": [[10.379, 2.922, 11.412], [10.026, 2.088, 12.778], [5.498, 1.942, 7.896], [5.296, 8.306, 12.08], [3.465, 10.384, 11.888], [5.914, 0.095, 10.887], [2.404, 6.782, 9.551], [3.496, 7.187, 18.041], [8.62, 5.064, 6.796], [3.021, 6.167, 8.102], [3.905, 6.986, 14.858], [6.561, 3.879, 10.954], [6.374, 9.023, 11.046], [5.335, 3.665, 12.022], [3.312, 7.872, 10.351], [2.37, 4.629, 11.781], [7.701, 5.785, 12.211], [2.45, 4.68, 5.893], [6.457, 4.384, 8.125], [3.416, 8.642, 6.357], [3.221, 0.674, 7.536], [8.064, 5.694, 9.485], [1.993, 8.897, 7.153], [6.089, 3.212, 7.073], [2.154, 8.787, 15.974], [8.752, 9.887, 7.418], [2.376, 6.126, 6.587], [6.188, 8.374, 7.908], [5.011, 3.895, 6.07], [3.874, 1.604, 10.003], [1.487, 4.756, 14.789], [4.575, 0.897, 11.285], [9.232, 0.253, 6.118], [7.889, 4.864, 10.872], [0.358, 1.954, 14.2], [0.744, 7.982, 7.679], [3.233, 3.182, 7.888], [9.786, 8.64, 7.59], [1.017, 7.553, 9.201], [7.53, 5.58, 7.912], [8.826, 3.444, 6.697], [0.48, 1.343, 7.736], [0.002, 1.269, 6.176], [3.533, 9.895, 5.326], [1.99, 5.648, 10.6], [3.462, 3.5, 6.289], [7.404, 2.807, 6.226], [4.726, 8.61, 7.29], [8.807, 0.345, 8.737], [3.287, 2.171, 5.382], [5.777, 4.367, 13.426], [3.953, 1.818, 8.437], [5.643, 8.313, 16.668], [2.821, 0.724, 5.929], [2.607, 4.724, 15.983], [9.991, 2.781, 5.769], [5.035, 2.089, 12.29], [9.069, 2.975, 8.239], [7.163, 5.241, 13.67], [6.768, 6.92, 7.49], [9.789, 1.638, 8.796], [0.836, 6.633, 6.749], [2.458, 7.716, 14.765], [7.237, 9.408, 7.244], [7.831, 8.942, 11.703], [10.285, 1.756, 10.3], [1.411, 3.356, 11.485], [3.229, 7.18, 5.676], [1.272, 0.677, 5.415], [9.275, 4.034, 11.109], [3.939, 4.314, 11.551], [6.243, 8.436, 9.529], [5.49, 5.469, 16.672], [10.433, 4.721, 15.54], [8.243, 4.238, 14.298], [10.073, 5.382, 23.624], [2.016, 5.388, 23.664], [7.584, 3.64, 21.856], [10.196, 3.503, 19.508], [0.868, 0.132, 23.244], [1.216, 0.354, 17.514], [10.11, 3.632, 21.667], [2.017, 8.881, 23.664], [9.405, 5.349, 19.938], [4.818, 5.394, 23.605], [10.202, 0.069, 19.475], [3.448, 8.887, 22.129], [10.059, 6.663, 16.37], [2.738, 5.26, 17.874], [9.134, 0.325, 17.724], [4.819, 1.893, 23.607], [9.059, 8.943, 20.083], [10.11, 7.134, 21.668], [4.859, 7.139, 21.647], [3.882, 3.359, 17.908], [0.936, 1.69, 19.75], [8.701, 5.39, 22.152], [3.918, 5.317, 19.842], [8.7, 1.89, 22.151], [0.868, 7.134, 23.246], [7.586, 7.142, 21.856], [6.109, 0.142, 23.239], [4.818, 8.891, 23.603], [2.585, 9.045, 17.992], [0.87, 3.633, 23.246], [2.33, 0.134, 21.846], [4.858, 3.637, 21.651], [6.75, 3.842, 18.581], [8.351, 5.358, 16.671], [0.831, 0.434, 14.403], [6.11, 3.641, 23.239], [3.642, 1.919, 20.028], [8.908, 1.847, 19.95], [7.258, 5.392, 23.668], [3.606, 8.961, 19.932], [2.332, 3.637, 21.849], [10.073, 8.89, 23.623], [10.392, 10.387, 16.084], [6.65, 6.401, 19.033], [2.02, 1.883, 23.663], [6.204, 1.846, 19.837], [6.11, 7.141, 23.236], [6.15, 8.918, 19.724], [6.768, 6.592, 14.509], [4.977, 7.352, 19.551], [5.017, 3.478, 19.604], [6.372, 0.389, 17.838], [3.449, 1.886, 22.132], [7.26, 1.893, 23.674], [7.582, 0.143, 21.857], [2.419, 1.912, 18.423], [7.258, 8.893, 23.669], [3.448, 5.389, 22.131], [5.178, 0.099, 19.479], [2.33, 7.137, 21.844], [8.7, 8.892, 22.15], [0.88, 6.386, 17.9], [3.652, 0.253, 18.052], [9.729, 1.976, 15.399], [4.857, 0.14, 21.65], [10.078, 1.884, 23.62], [10.108, 0.13, 21.664], [10.094, 7.259, 19.494], [7.607, 1.872, 18.195], [7.506, 9.007, 17.574], [8.891, 0.251, 12.067], [5.179, 3.221, 15.725], [5.442, 6.973, 15.666], [9.373, 3.201, 17.722], [2.443, 8.248, 13.205], [8.846, 3.596, 15.926], [1.243, 6.617, 15.001], [6.944, 5.353, 17.72], [9.741, 8.559, 15.544], [1.498, 3.861, 18.66], [0.941, 8.876, 19.158], [8.502, 8.48, 13.732], [3.571, 8.624, 11.928], [1.451, 3.086, 14.394], [9.042, 7.498, 17.879], [7.341, 2.671, 16.314], [2.044, 5.169, 13.257]]}, "structure_after_r2SCAN": {"cell_angstrom": [10.5, 10.5, 29.0], "elements": "Si O O O O O Si O O O O O Si Si O Si O O O Si O O O Si O Si Si Si O O Si Si O Si Si Si O O O Si Si O Si O O Si O O O O O Si O Si O O O O Si O Si O Si O O O O O O O O O O O O O O O Hf Hf O O O O O Hf Hf Hf Hf O O O O O O O Hf O Hf Hf O Hf O Hf Hf O O O O O Hf O O O O O O Hf O O O Hf O O Hf Hf O Hf O O Hf O Hf Hf O Hf O O O O O O Hf Hf Ag Ag Ag Ge O O Ge O Ge O O O Ag Ge O O O O", "tags": "110111110011111110000100100001110110001000001000001010101010001011100111111222121221212111212211212222212221112112122112121111122212212211122211111111111111111111", "positions_angstrom": [[10.636, 2.939, 11.314], [10.332, 2.135, 12.698], [5.498, 1.942, 7.896], [5.436, 8.313, 12.021], [3.612, 10.397, 11.897], [6.022, 0.118, 10.83], [2.468, 6.844, 9.531], [3.896, 7.1, 17.877], [8.62, 5.064, 6.796], [3.021, 6.167, 8.102], [4.203, 6.88, 14.625], [6.858, 3.79, 10.91], [6.505, 9.058, 11.009], [5.581, 3.661, 11.933], [3.394, 7.982, 10.233], [2.652, 4.586, 11.637], [7.946, 5.781, 12.116], [2.45, 4.68, 5.893], [6.457, 4.384, 8.125], [3.416, 8.642, 6.357], [3.221, 0.674, 7.536], [8.173, 5.685, 9.424], [1.993, 8.897, 7.153], [6.089, 3.212, 7.073], [2.475, 8.686, 15.808], [8.752, 9.887, 7.418], [2.376, 6.126, 6.587], [6.188, 8.374, 7.908], [5.011, 3.895, 6.07], [3.925, 1.594, 10.0], [1.852, 4.616, 14.667], [4.693, 0.915, 11.26], [9.232, 0.253, 6.118], [8.132, 4.84, 10.806], [0.713, 1.865, 14.064], [0.744, 7.982, 7.679], [3.233, 3.182, 7.888], [9.786, 8.64, 7.59], [1.044, 7.56, 9.202], [7.53, 5.58, 7.912], [8.826, 3.444, 6.697], [0.48, 1.343, 7.736], [0.002, 1.269, 6.176], [3.533, 9.895, 5.326], [2.176, 5.715, 10.609], [3.462, 3.5, 6.289], [7.404, 2.807, 6.226], [4.726, 8.61, 7.29], [8.807, 0.345, 8.737], [3.287, 2.171, 5.382], [6.031, 4.37, 13.329], [3.953, 1.818, 8.437], [5.78, 8.412, 16.362], [2.821, 0.724, 5.929], [2.983, 4.616, 15.842], [9.991, 2.781, 5.769], [5.184, 2.114, 12.238], [9.069, 2.975, 8.239], [7.442, 5.21, 13.573], [6.768, 6.92, 7.49], [9.789, 1.638, 8.796], [0.836, 6.633, 6.749], [2.754, 7.606, 14.608], [7.237, 9.408, 7.244], [7.971, 8.994, 11.637], [10.373, 1.738, 10.264], [1.688, 3.324, 11.267], [3.229, 7.18, 5.676], [1.272, 0.677, 5.415], [9.571, 4.09, 11.001], [4.23, 4.339, 11.353], [6.303, 8.441, 9.514], [5.831, 5.459, 16.51], [10.784, 4.596, 15.354], [8.537, 4.198, 14.148], [10.539, 5.297, 23.44], [2.482, 5.303, 23.479], [8.05, 3.555, 21.671], [10.615, 3.416, 19.319], [1.334, 0.047, 23.06], [1.636, 0.274, 17.31], [10.577, 3.547, 21.482], [2.483, 8.796, 23.479], [9.834, 5.264, 19.765], [5.284, 5.309, 23.421], [10.621, -0.023, 19.278], [3.915, 8.802, 21.944], [10.434, 6.564, 16.2], [3.152, 5.173, 17.716], [9.543, 0.227, 17.544], [5.285, 1.808, 23.422], [9.512, 8.86, 19.909], [10.576, 7.049, 21.483], [5.325, 7.054, 21.462], [4.297, 3.27, 17.723], [1.365, 1.592, 19.564], [9.167, 5.305, 21.967], [4.362, 5.228, 19.664], [9.167, 1.805, 21.967], [1.335, 7.05, 23.061], [8.052, 7.057, 21.671], [6.575, 0.057, 23.054], [5.284, 8.806, 23.418], [3.021, 8.966, 17.797], [1.336, 3.548, 23.062], [2.796, 0.049, 21.661], [5.324, 3.552, 21.466], [7.146, 3.786, 18.386], [8.732, 5.292, 16.498], [1.139, 0.328, 14.184], [6.577, 3.556, 23.054], [4.081, 1.829, 19.843], [9.345, 1.761, 19.766], [7.724, 5.306, 23.484], [4.038, 8.884, 19.747], [2.799, 3.552, 21.664], [10.54, 8.805, 23.439], [10.781, 10.275, 15.916], [7.07, 6.374, 18.812], [2.486, 1.798, 23.479], [6.652, 1.771, 19.662], [6.577, 7.056, 23.051], [6.572, 8.839, 19.52], [7.079, 6.576, 14.4], [5.395, 7.28, 19.382], [5.442, 3.383, 19.417], [6.771, 0.338, 17.631], [3.916, 1.801, 21.947], [7.727, 1.808, 23.489], [8.049, 0.058, 21.672], [2.838, 1.821, 18.246], [7.724, 8.808, 23.485], [3.915, 5.304, 21.947], [5.624, 0.026, 19.267], [2.796, 7.052, 21.66], [9.166, 8.807, 21.965], [1.282, 6.266, 17.729], [4.069, 0.175, 17.869], [10.096, 1.882, 15.263], [5.323, 0.055, 21.466], [10.544, 1.798, 23.435], [10.575, 0.045, 21.48], [10.53, 7.177, 19.3], [8.019, 1.776, 18.01], [7.807, 8.774, 17.156], [9.115, 0.256, 12.056], [5.561, 3.099, 15.615], [5.707, 6.966, 15.499], [9.777, 3.135, 17.544], [2.615, 8.16, 13.074], [9.221, 3.52, 15.753], [1.586, 6.483, 14.865], [7.31, 5.296, 17.516], [10.124, 8.456, 15.34], [1.927, 3.776, 18.519], [1.378, 8.795, 18.953], [8.704, 8.46, 13.652], [3.724, 8.642, 11.836], [1.857, 2.941, 14.292], [9.498, 7.461, 17.698], [7.722, 2.603, 16.14], [2.376, 5.023, 13.144]]}, "run_times": ["melt and quench of 2 cells with the learned potential PET-MAD, 64 runs (162 atoms): 2,078 to 6,622 s each on 4 vCPUs (AMD EPYC, Intel Xeon).", "r²SCAN relaxation, 127 runs (162 atoms): 109 to 910 s each on 16 vCPUs (AMD EPYC, Intel Xeon).", "HSE06 single point, 3 runs (162 atoms): 580 to 706 s each on 16 vCPUs (AMD EPYC)."]}